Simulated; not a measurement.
{"formula": "Cs2TlIrCl6", "space_group": "Fm-3m", "property": "effective masses", "method": {"name": "r²SCAN+rVV10 without spin–orbit coupling or phonons, as the bare bands' conductivity masses, averaged over each edge's carriers at 300 K", "program": "The DFT code and BoltzTraP2 26.3.1"}, "notes": ["The distance to the next band is the least at one k-point, among the states within 0.1 eV of the edge.", "Spin–orbit coupling on its heavy atoms can change the masses markedly.", "Spin–orbit coupling splits a degenerate valence top, and in our tests on nine cubic crystals made the holes' density-of-states mass 1.8 times lighter.", "Coordinates of k are in the reciprocal axes of the conventional cell.", "The remaining notes are on the crystal's structure and ground state.", "In our tests on compounds of Rh, Ir, Pd, Pt or Au with oxygen or a halogen, the gap in r²SCAN+rVV10 was typically 30 to 50% narrower than HSE06's, which may itself be too wide.", "With spin–orbit coupling a gap in r²SCAN+rVV10 is usually too narrow, so it needn't be nearer the real one than the gap without."], "caution": "Some of these results are doubtful; see the notes after them.", "structure": {"cell": {"a": 10.602}, "sites": [["Cs", "8c", 0.25, 0.25, 0.25], ["Tl", "4a", 0, 0, 0], ["Ir", "4b", 0.5, 0.5, 0.5], ["Cl", "24e", 0.278, 0, 0]], "relaxed_in": "r²SCAN+rVV10", "starting_structure": "a calculated one from the Open Quantum Materials Database"}, "values": {"electron_mass_mₑ": 0.51, "electron_density_of_states_mass_mₑ": 4.9, "effective_density_of_conduction_states_at_300_K_per_cm3": 2.7e+20, "conduction_bottom_at": "near k = (0.5, 0.5, 0.06)", "distance_to_the_next_conduction_band_eV": 0.0, "hole_mass_mₑ": 4.5, "hole_density_of_states_mass_mₑ": 15, "effective_density_of_valence_states_at_300_K_per_cm3": 1.4e+21, "valence_top_at": "X", "distance_to_the_next_valence_band_eV": 0.0}, "ground_state": {"method": "r²SCAN+rVV10", "program": "dft", "energy_above_hull_meV_per_atom": 0, "magnetic_order": "none"}, "notes_on_the_results": {"notes": ["Two bands meet at the valence top, to within 5 meV."], "on_the_method": {"known_error": "We have no test on bands as narrow as its holes', whose masses depend strongly on the functional, and whose real carriers often hop as small polarons."}}, "run_times": {"this_property": ["r²SCAN+rVV10 single point with band energies, 2 runs (10 atoms, 3×3×3 k-mesh): 5 s (bands at 2 k-points) and 13 s (bands at 16 k-points) on 4 vCPUs.", "r²SCAN+rVV10 single point with band energies, 5 runs (10 atoms, 3×3×3 k-mesh): from 8 s (bands at 320 k-points) to 12 s (bands at 258 k-points) on 16 vCPUs, summing to 51 s.", "BoltzTraP2, band interpolation and Boltzmann transport (10 atoms, 5 bands, 575 irreducible k-points): 13 s on 4 vCPUs (Intel Xeon).", "Together these used 16 vCPU-minutes."]}}